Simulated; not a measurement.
{"formula": "C10H10N4O3", "space_group": "C2", "property": "band gap", "method": {"name": "HSE06, without phonons or spin–orbit coupling, but for the values that name the coupling", "program": "dft", "known_error": ""}, "notes": ["Coordinates of k are in the reciprocal axes of the conventional cell."], "structure": {"cell": {"a": 13.729, "b": 6.226, "c": 11.284, "beta": 90.28}, "sites": [["C", "4c", 0.0023, 0, 0.182], ["C", "4c", 0.0645, 0.547, 0.6207], ["C", "4c", 0.0764, 0.8548, 0.2236], ["C", "4c", 0.0963, 0.6695, 0.1566], ["C", "4c", 0.1101, 0.4929, 0.7351], ["C", "4c", 0.1274, 0.889, 0.3304], ["C", "4c", 0.1467, 0.3013, 0.8989], ["C", "4c", 0.1645, 0.5222, 0.195], ["C", "4c", 0.1973, 0.7394, 0.3682], ["C", "4c", 0.2155, 0.5579, 0.3005], ["H", "4c", -0.0146, 0.5386, 0.6271], ["H", "4c", 0.0343, 0.965, 0.9013], ["H", "4c", 0.0861, 0.7083, 0.5944], ["H", "4c", 0.06, 0.1484, 0.3608], ["H", "4c", 0.0565, 0.6444, 0.0745], ["H", "4c", 0.0884, 0.4344, 0.5526], ["H", "4c", 0.1792, 0.3782, 0.1445], ["H", "4c", 0.2161, 0.1669, 0.5012], ["H", "4c", 0.251, 0.5405, 0.9473], ["H", "4c", 0.2307, 0.9422, 0.6701], ["O", "4c", 0.1111, 0.0609, 0.4008], ["O", "4c", 0.1483, 0.1604, 0.976], ["O", "4c", 0.2435, 0.786, 0.4714], ["N", "4c", 0.0197, 0.1675, 0.7558], ["N", "4c", 0.0883, 0.3077, 0.7965], ["N", "4c", 0.1761, 0.6037, 0.7908], ["N", "4c", 0.1977, 0.4863, 0.8908]], "relaxed_in": "r²SCAN+rVV10", "starting_structure": "a measured one from the Crystallography Open Database"}, "values": {"band_gap_eV": 3.43, "gap_type": "indirect", "valence_top_at": "zone-boundary point k = (1, 0, −0.5)", "conduction_bottom_at": "zone-boundary point k = (0.5, 0.5, −0.5)", "least_direct_gap_eV": 3.55, "least_direct_gap_at": "zone-boundary point k = (1, 0, −0.5)", "band_gap_with_spin_orbit_eV": 3.43}, "ground_state": {"method": "r²SCAN+rVV10", "program": "dft", "energy_above_hull_meV_per_atom": 257, "band_gap_eV": 2.63, "magnetic_order": "none"}, "notes_on_the_results": {"notes": ["Spin–orbit coupling doesn't change the gap in r²SCAN on this structure, and so is taken not to change HSE06's.", "The remaining notes are on the crystal's structure and ground state.", "Its volume ends 7% smaller than in the measured structure from which it began. The calculation leaves out thermal and zero-point expansion."]}, "run_times": {"this_property": ["HSE06 single point with band energies (54 atoms, 24 k-points, bands at 3 k-points): 27 s on 32 vCPUs (AMD EPYC).", "r²SCAN single point, 2 runs (54 atoms): 13 s (96 k-points) and 17 s (24 k-points) on 16 vCPUs (AMD EPYC).", "r²SCAN single point with band energies, 3 runs (54 atoms, 24 k-points): from 13 s (bands at 15 k-points) to 39 s (bands at 46 k-points) on 16 vCPUs, summing to 85 s.", "r²SCAN+SOC single point with band energies (54 atoms, 24 k-points, with a search for the band edges over many further k-points): 2.0 min on 16 vCPUs (Intel Xeon).", "Together these used 77 vCPU-minutes.", "Of these, the runs added for a study of the band edges with spin–orbit coupling (methods run: r²SCAN, r²SCAN+SOC) used 63 vCPU-minutes.", "A calculation may also rest on runs that weren't added for it."]}}